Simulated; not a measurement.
{"formula": "Sc2ZrN3", "space_group": "Immm", "property": "electron–phonon coupling and superconductivity", "method": {"name": "Harmonic phonons and their coupling to the electrons by linear response in r²SCAN, without spin–orbit coupling, and then the isotropic Eliashberg equations, with an assumed μ* of 0.13, the conventional value (arXiv:cond-mat/9604124), which we take at the phonons' root mean square energy", "program": "dft", "known_error": "In our tests on 39 superconductors it gave 0.3 to 5.5 times the measured transition temperature, and typically 1.3 times, on 20 its λ was typically 1.5 times the value inferred from experiment, and a few metals that hardly superconduct, or don't, got transitions of up to 12 K."}, "notes": ["The mesh of phonons stands for a supercell 11 Å wide. The electrons' smearing of 0.4 eV, with which the phonons were calculated, can hide a weak charge-density wave. For the sums over the Fermi surface, the phonons and their coupling were interpolated onto a much denser mesh.", "A transition temperature of zero means that none was found down to 0.1 K.", "Our own script gets the gap at 0 K, which is Δ and not 2Δ, from the isotropic transition by Mitrović's fit, the coherence length from that gap, and the penetration depth from λ and the plasma energy, as means over directions for a crystal without defects."], "caution": "Some of these results are doubtful; see the notes after them.", "values": {"electron_phonon_coupling_lambda": 0.35, "lambda_by_the_element_that_moves": {"Sc": 0.1, "Zr": 0.05, "N": 0.19}, "three_lowest_branches_share_of_lambda_percent": 15, "most_strongly_coupled_share_of_the_zone_that_gives_half_of_lambda_percent": 39, "superconducting_temperature_K": 0.24, "superconducting_temperature_at_other_mu_star_K": {"0.10": 0.8, "0.16": 0}, "superconducting_temperature_anisotropic_K": 0.53, "superconducting_temperature_by_mcmillans_formula_K": 0.27, "superconducting_temperature_by_allen_and_dynes_formula_K": 0.27, "superconducting_gap_meV": 0.036, "london_penetration_depth_nm": 41, "coherence_length_nm": 3700, "sommerfeld_coefficient_with_phonon_enhancement_mJ_per_K2_per_mol_of_formula_units": 3.6, "states_of_both_spins_at_fermi_level_per_eV_per_atom": 0.19, "plasma_energy_eV": 5.6, "root_mean_square_fermi_speed_1e6_m_per_s": 0.86, "coupling_weighted_logarithmic_mean_phonon_energy_meV": 45, "coupling_weighted_root_mean_square_phonon_energy_meV": 51, "lambda_times_mean_square_phonon_energy_meV2": 890, "phonon_energy_below_which_half_of_lambda_lies_meV": 56, "highest_phonon_energy_meV": 76}, "structure": {"cell": {"a": 3.202, "b": 4.521, "c": 9.598}, "sites": [["Sc", "4i", 0, 0, 0.3322], ["Zr", "2a", 0, 0, 0], ["N", "2d", 0.5, 0, 0.5], ["N", "4j", 0.5, 0, 0.1659]], "relaxed_in": "r²SCAN", "starting_structure": "a calculated one from the Alexandria database"}, "ground_state": {"method": "r²SCAN", "program": "dft", "energy_above_hull_meV_per_atom": 0, "magnetic_order": "none"}, "notes_on_the_results": {"notes": ["The anisotropic transition temperature is from equations that let the gap vary over the Fermi surface, and follow the density of states away from the Fermi level. At a quarter of that temperature, the middle 90% of the states at the Fermi level have gaps of 0.012 to 0.090 meV, a spread of 191% of their mean. With a transition under 1 K, that spread is unsure, and isn't among the values.", "With an eighth of the points on the mesh for the Fermi surface, λ comes out within 1%, and the transition within 0.1 K. The full mesh's density of states is within 3% of the converged one. The phonons' own mesh wasn't refined. At q = (0, 0.5, 0.5) and q = (0.5, 0, 0.5) in the reciprocal axes of the cell that is given, where a distortion would double the primitive cell, the phonons are merely interpolated, so an instability there could be missed.", "A run warned that the anisotropic equations gave gaps of both signs. An assumed μ* can then stand for too little repulsion, so their transition temperature may be too high."]}, "run_times": {"this_property": ["r²SCAN single point, 2 runs (6 atoms): 4 s (128 k-points) and 6 s (1,280 k-points) on 4 vCPUs.", "r²SCAN relaxation (6 atoms, 540 k-points, 4 steps): 13 s on 4 vCPUs (Intel Xeon 6975P-C).", "r²SCAN DFPT electron–phonon coupling with its ground state, Boltzmann resistivity and Eliashberg equations (6 atoms, 432 k-points, 16-point q-mesh, 8,192-point fine k- and q-mesh): 64 min on 16 vCPUs (AMD EPYC).", "Together these used 17 vCPU-hours."]}}